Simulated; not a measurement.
{"formula": "AuSb2As", "space_group": "Cm", "property": "band gap", "method": {"name": "HSE06, without phonons or spin–orbit coupling, but for the values that name the coupling", "program": "dft", "known_error": "In our tests HSE06 closed several narrow gaps, of up to 0.3 eV, and an optical one of 0.75 eV. A zero can also be false where the real crystal has a lower symmetry."}, "structure": {"cell": {"a": 12.119, "b": 3.927, "c": 4.297, "beta": 109.66}, "sites": [["Au", "2a", 0, 0, 0], ["Sb", "2a", 0.2419, 0, 0.1929], ["Sb", "2a", 0.5073, 0, 0.5084], ["As", "2a", 0.769, 0, 0.8017]], "relaxed_in": "r²SCAN", "starting_structure": "a calculated one from the Alexandria database"}, "values": {"band_gap_eV": 0.0, "band_gap_with_spin_orbit_eV": 0.0}, "ground_state": {"method": "r²SCAN", "program": "dft", "energy_above_hull_meV_per_atom": 49, "band_gap_eV": 0.0, "band_gap_with_spin_orbit_eV": 0.0, "magnetic_order": "none"}, "notes_on_the_results": {"notes": ["When HSE06 is made self-consistent with spin–orbit coupling, there is still no gap.", "The remaining notes are on the crystal's structure and ground state.", "Another structure of this formula, one from Alexandria in space group Pmm2, lies 8 meV per atom below the crystal."]}, "run_times": {"this_property": ["HSE06 single point with band energies (4 atoms, 147 k-points, bands at 10 k-points): 26 s on 16 vCPUs (AMD EPYC).", "r²SCAN+SOC single point with band energies (4 atoms, 288 k-points, with a search for the band edges over many further k-points): 23 s on 16 vCPUs (AMD EPYC).", "HSE06+SOC single point with band energies (4 atoms, 147 k-points, bands at 3 k-points): 2.2 min on 16 vCPUs (AMD EPYC).", "Together these used 48 vCPU-minutes."]}}